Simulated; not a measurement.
{"formula": "CsPu2O6", "space_group": "P-1", "property": "magnetic ground state among collinear orders", "method": {"name": "r²SCAN+U (U = 1 eV on Pu)", "program": "dft", "known_error": "Our tests don't give its error for the magnetic order of a compound of Np or Pu, and it can choose the wrong order, or give one to a crystal that really has none."}, "notes": ["The moments are spins alone, and a site's is that within a sphere whose radius is about 0.4 of its atom's shortest bond.", "A label such as Pu2 counts that element's sites, in the structure's order.", "The values with spin–orbit coupling rest on a further run, with no atom moved and the spins started along c. All the others leave it out. A small change in an actinide's spin doesn't show that the coupling matters little.", "The moments on plutonium are the spins alone, without the orbital moment, which opposes the spin and is usually as large or larger. The real moments on plutonium, and their order, may be quite different, or they may vanish.", "With spin–orbit coupling a gap in r²SCAN+U is usually too narrow, so it needn't be nearer the real one than the gap without.", "With a U, an order of the f orbitals can distort a crystal far more than it really does."], "caution": "Some of these results are doubtful; see the notes after them.", "structure": {"cell": {"a": 7.89, "b": 7.898, "c": 7.9, "alpha": 90.08, "beta": 119.88, "gamma": 119.77}, "sites": [["Cs", "2i", 0.2486, 0.6086, 0.3717], ["Pu", "1a", 0, 0, 0], ["Pu", "1b", 0, 0, 0.5], ["Pu", "1d", 0.5, 0, 0], ["Pu", "1e", 0.5, 0.5, 0], ["O", "2i", 0.1348, 0.0691, 0.3367], ["O", "2i", 0.2105, 0.922, 0.0596], ["O", "2i", 0.2108, 0.2901, 0.6583], ["O", "2i", 0.285, 0.9338, 0.7149], ["O", "2i", 0.2918, 0.339, 0.0843], ["O", "2i", 0.3665, 0.6662, 0.9432]], "relaxed_in": "r²SCAN+U (U = 1 eV on Pu)", "starting_structure": "a calculated one from the Alexandria database"}, "values": {"magnetic_order": "ferromagnetic", "kind_of_order_is_decided_in_this_method": true, "net_moment_μB_per_formula_unit": 5.0, "magnetisation_T": 0.33, "site_moments_μB": {"Pu2": 1.98, "Pu1": 2.61, "Pu3": 2.57, "Pu4": 2.03, "O1": -0.12, "O2": -0.16, "O6": -0.12, "O3": -0.11, "O5": -0.11, "O4": -0.16}, "with_spin_orbit": {"sizes_of_spin_moments_μB": {"Pu": {"from": 1.83, "to": 2.43}, "O": 0.11}, "net_spin_moment_μB_per_formula_unit": 4.76}, "without_it_on_the_same_k_points": {"sizes_of_spin_moments_μB": {"Pu": {"from": 1.98, "to": 2.61}, "O": 0.13}, "net_spin_moment_μB_per_formula_unit": 5.0}, "list_of_orders": [{"order": "parallel spins", "energy_meV_per_magnetic_atom": 0}, {"order": "spins opposed in none of the Pu1–Pu3 pairs at 3.94 Å, none of the Pu3–Pu4 pairs at 3.95 Å and half of the Pu1–Pu2 pairs at 3.95 Å", "energy_meV_per_magnetic_atom": 7.5}, {"order": "spins opposed in half of the Pu1–Pu3 pairs at 3.94 Å, none of the Pu3–Pu4 pairs at 3.95 Å and none of the Pu1–Pu2 pairs at 3.95 Å", "energy_meV_per_magnetic_atom": 8.1}, {"order": "spins opposed in all of the Pu1–Pu3 pairs at 3.94 Å, none of the Pu3–Pu4 pairs at 3.95 Å and none of the Pu1–Pu2 pairs at 3.95 Å", "energy_meV_per_magnetic_atom": 16.5}]}, "ground_state": {"method": "r²SCAN+U", "program": "dft", "energy_above_hull_meV_per_atom": 63}, "notes_on_the_results": {"notes": ["By their coarse meshes of k-points, the list's energies can be several meV off.", "The crystal's relaxation began in space group Fd-3m with 18 atoms in the primitive cell, and didn't keep that symmetry.", "This is the lowest state found from 34 collinear starts. The list's distances and energies, per Pu, are from rougher runs with fewer k-points, on the structure relaxed from parallel spins. With the two compared states relaxed and with the full k-points, the best other state lies 7.2 meV per Pu higher. The list leaves out further states, from +9.5 up.", "The electrons with a U may settle in several states, and this is the lowest that a search found in this cell. The orbitals with a U have less symmetry than the starting structure, and the atoms were free to follow."]}}